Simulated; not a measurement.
{"formula": "AgF", "space_group": "Fm-3m", "property": "the optical frequencies, with the atoms that move in each", "method": {"name": "lattice dynamics at Γ, starting from the crystal as relaxed in optB86b-vdW", "program": "VASP 6.6.1", "run_in": "optB86b-vdW", "as_run": ["VASP calculated the vibrations at Γ from displacements in optB86b-vdW, for the relaxed crystal."], "in_general": "The harmonic frequencies at the zone centre of the primitive cell are calculated in the ground state's own method and magnetic order, for a metal or an insulator. They leave out the longitudinal shift, anharmonicity and the rest of the zone, so they can't show that a crystal is stable. Against 15 or more crystals' measurements, r²SCAN's and HSE06's highest frequency was typically 2 or 3% off, more if soft. Our DFT code gives the force constants, or VASP the forces on displaced atoms, from which our own scripts take them. The scripts impose the crystal's symmetry and the acoustic sum rule, and find the modes."}, "notes": ["VASP calculated the vibrations at Γ from displacements in optB86b-vdW, for the relaxed crystal."], "structure": {"cell": {"a": 4.942}, "sites": [["Ag", "4a", 0, 0, 0], ["F", "4b", 0.5, 0.5, 0.5]], "relaxed_in": "optB86b-vdW", "starting_structure": "a measured one from the Crystallography Open Database"}, "values": {"lowest_optical_vibration_at_Γ_in_cm⁻¹": 186, "highest_vibration_at_Γ_without_the_longitudinal_shift_in_cm⁻¹": 186}, "notes_on_the_results": {"notes": ["Optical vibrations at Γ in cm⁻¹: 186 (×3). Its kinetic energy is 85% F and 15% Ag.", "Each element's frequency in cm⁻¹, if one of its atoms moved in every primitive cell, all in step, with the other atoms held, as a root mean square over sites and directions: Ag 72 and F 172. That leaves out the forces between an atom and its own copies, the nearest 3.5 Å away, so an atom that moved alone could be far faster. The root mean square of all the frequencies at Γ, with the three acoustic ones as zero, is 132 cm⁻¹."]}, "run_times": {"this_calculation": ["VASP, optB86b-vdW forces in one displaced cell for Γ phonons, 2 runs (2 atoms, 19×19×19 k-mesh): 48 to 63 s each on 16 vCPUs (AMD EPYC)."]}}